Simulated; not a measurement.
{"formula": "La2MgHf", "space_group": "P4/mmm", "property": "electric field gradients and quadrupole couplings", "method": {"name": "r²SCAN", "program": "dft", "known_error": "In our tests on 74 crystals, 83 quadrupole couplings of various elements lay typically 10% from the measured ones, and within 25% four times in five, though small ones can be far off."}, "notes": ["The gradients are for atoms at rest. Vzz is the tensor's principal value of largest size. A coupling is the size of eQVzz/h, for the isotope's tabulated quadrupole moment Q (Stone, IAEA, INDC(NDS)-0833, 2021).", "Spin–orbit coupling is left out, which can move the gradients at and beside Hf. In our tests it moved some heavy elements' by next to nothing, and Bi's in Bi₂Se₃ by over half."], "caution": "Some of these results are doubtful; see the notes after them.", "values": {"sites": {"La": {"Vzz_1e21_V_per_m2": -13.2, "asymmetry": 0.0, "Vzz_axis": "along c", "isotope": "139La", "quadrupole_coupling_size_MHz": 65.7, "highest_NQR_line_MHz": 14.1}, "Mg": {"Vzz_1e21_V_per_m2": -0.19, "asymmetry": 0.0, "isotope": "25Mg", "quadrupole_coupling_size_MHz": 0.92, "highest_NQR_line_MHz": 0.276}, "Hf": {"Vzz_1e21_V_per_m2": 13.0, "asymmetry": 0.0, "isotope": "177Hf", "quadrupole_coupling_size_MHz": 1063, "highest_NQR_line_MHz": 228}}}, "structure": {"cell": {"a": 3.443, "c": 10.039}, "sites": [["La", "2g", 0, 0, 0.2587], ["Mg", "1c", 0.5, 0.5, 0], ["Hf", "1d", 0.5, 0.5, 0.5]], "relaxed_in": "r²SCAN", "starting_structure": "a calculated one from the Alexandria database"}, "ground_state": {"method": "r²SCAN", "program": "dft", "energy_above_hull_meV_per_atom": 170, "magnetic_order": "none"}, "notes_on_the_results": {"notes": ["At Mg and Hf, a coarser mesh of k-points may change the gradient by up to a quarter, or by 0.04 × 10²¹ V/m² where it is small."]}, "run_times": {"this_property": ["r²SCAN single point with electric field gradients (4 atoms, 8,192 k-points): 33 s on 16 vCPUs (Intel Xeon).", "r²SCAN single point with electric field gradients (4 atoms, 3,380 k-points): 35 s on 4 vCPUs (Intel Xeon).", "Together these used 11 vCPU-minutes."]}}